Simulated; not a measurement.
{"formula": "Cs2NaAcCl6", "space_group": "P2_1/c", "property": "relaxed structure and formation energy", "method": {"name": "r²SCAN+rVV10", "program": "dft", "known_error": "On compounds with a large volume per atom in our tests, it missed measured formation enthalpies by 0.06 eV per atom and volumes by 1.7% on average."}, "notes": ["The values with spin–orbit coupling rest on a further run, with no atom moved. All the others leave it out.", "The hull is built from a list of measured and predicted phases of these elements, in the same method. Most of those were relaxed by a learned potential and then loosely by DFT, which in a few left the potential's cell as it was.", "A label such as Cl1 counts that element's sites, in the structure's order.", "The formation energy is relative to bcc Cs, bcc Na, fcc Ac and Cl₂ molecules.", "Actinium has no stable isotope, so this crystal is radioactive.", "The gap of a halide in r²SCAN+rVV10 is typically 25 to 35% too narrow, by our tests."], "values": {"formation_energy_eV_per_atom": -2.531, "energy_above_hull_meV_per_atom": 41, "cohesive_energy_eV_per_atom": 3.97, "band_gap_eV": 5.99, "gap_is_direct": false, "least_direct_gap_eV": 6.02, "density_g_per_cm3": 3.6, "volume_Å3_per_atom": 33.56, "magnetic_order": "none", "formation_energy_with_spin_orbit_eV_per_atom": -2.53, "band_gap_with_spin_orbit_eV": 5.99, "least_direct_gap_with_spin_orbit_eV": 6.01, "dimensions_of_bonding": 3, "is_polar": false, "nearest_neighbours_Å": {"Na–Cl": 2.75, "Ac–Cl": 2.86, "Cs–Cl": 3.5}, "neighbours": {"Cs": "10 Cl at 3.50 to 4.27 Å [2 more Cl at 4.60 to 4.64 Å]", "Na": "6 Cl at 2.75 Å [NaCl₆ octahedron]", "Ac": "6 Cl at 2.86 Å [AcCl₆ octahedron]", "Cl1": "1 Na at 2.75 Å, 1 Ac at 2.86 Å and 3 Cs (1 at 3.51, 1 at 3.76 and 1 at 3.82 Å)", "Cl2": "1 Na at 2.75 Å, 1 Ac at 2.86 Å and 3 Cs (1 at 3.50, 1 at 3.79 and 1 at 3.83 Å)", "Cl3": "1 Na at 2.75 Å, 1 Ac at 2.86 Å and 4 Cs (2 at 3.53 to 3.60 and 2 at 4.26 to 4.27 Å)"}, "lowest_mixture_of_other_formulas": [{"formula": "Cs2AcCl5", "space_group": "Pnma", "share_of_atoms": 0.8, "formation_energy_eV_per_atom": -2.678, "structure_is_by_analogy": true}, {"formula": "NaCl", "space_group": "Fm-3m", "share_of_atoms": 0.2, "formation_energy_eV_per_atom": -2.147, "structure_is_from": "the Materials Project"}], "energy_above_that_mixture_meV_per_atom": 41}, "structure": {"cell": {"a": 7.762, "b": 7.809, "c": 13.485, "beta": 124.79}, "sites": [["Cs", "4e", 0.241, 0.0379, 0.7492], ["Na", "2a", 0, 0, 0], ["Ac", "2d", 0.5, 0, 0.5], ["Cl", "4e", 0.177, 0.2163, 0.4709], ["Cl", "4e", 0.2564, 0.7062, 0.4722], ["Cl", "4e", 0.3004, 0.0052, 0.2448]], "relaxed_in": "r²SCAN+rVV10", "before_relaxation": {"source": "a calculated one from the Alexandria database", "space_group": "P2_1/c", "cell": {"a": 7.94, "b": 8.043, "c": 13.762, "beta": 124.93}, "sites": [["Cs", "4e", 0.2394, 0.0385, 0.7492], ["Na", "2a", 0, 0, 0], ["Ac", "2d", 0.5, 0, 0.5], ["Cl", "4e", 0.1821, 0.2155, 0.4677], ["Cl", "4e", 0.2531, 0.7153, 0.4681], ["Cl", "4e", 0.31, 0.013, 0.2486]]}}, "notes_on_the_results": {"notes": ["DFT reaches this structure both by itself and after a learned potential has taken the relaxation's first steps. No distortion of lower symmetry was looked for, except any that an order of spins or orbitals brings, so the crystal may be unstable against one.", "Through its 6 Cl, Na shares corners with 6 Ac. Through its 6 Cl, Ac shares corners with 6 Na. That count leaves out Cs.", "Another structure of this formula, one built by analogy with a form of Cs₂NaPrCl₆, in space group Fm-3m, lies 8 meV per atom above the crystal.", "No moments survive from a start with parallel spins.", "The band gap is indirect, from the zone-boundary point k = (0.5, 0.5, −0.5) to Γ. The least direct gap lies at Γ. Here k is in the reciprocal axes of the conventional cell."]}, "run_times": {"relaxation_and_ground_state": ["The learned potential PET-MAD, first guess at the structure, which DFT may not use (20 atoms): 14 s on 4 vCPUs (AMD EPYC).", "r²SCAN+rVV10 single point, 3 runs (20 atoms): from 33 s (75 k-points) to 65 s (18 k-points, spin-polarised) on 16 vCPUs (Intel Xeon), summing to 2.6 min.", "r²SCAN+rVV10 single point (20 atoms, 8 k-points): 43 s on 4 vCPUs (Intel Xeon).", "r²SCAN+rVV10 relaxation, 2 runs (20 atoms): 87 s (8 k-points, 5 steps) and 2.8 min (18 k-points, 8 steps) on 16 vCPUs (Intel Xeon).", "r²SCAN+rVV10 single point with band energies, 2 runs (20 atoms, 18 k-points): 16 s (bands at 38 k-points) and 48 s (bands at 67 k-points) on 16 vCPUs.", "r²SCAN+rVV10+SOC single point with band energies (20 atoms, 8 k-points, bands at 15 k-points): 3.2 min on 16 vCPUs (Intel Xeon).", "Together these used 3.0 vCPU-hours."]}}